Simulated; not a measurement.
{"formula": "SrAgAuIn", "space_group": "R3m", "property": "Bader charges", "method": {"name": "r²SCAN, with Bader's analysis of the density", "program": "our DFT code", "known_error": "In our tests on over 100 crystals, our DFT code's and VASP's mean charges of an element differed by 0.01 e in the median, and by about 0.3 e at most, in perchlorates, where our DFT code's match a calculation with all the electrons."}, "notes": ["A Bader charge is not an oxidation state: in a salt it's usually smaller, and in an alloy it also counts how the atoms share the space.", "Our own script averages the atoms' charges, and gives any maximum of the density on a bond between two like atoms of a non-metal or metalloid to those atoms.", "Electrons between the atoms, as in an electride, count as an atom's unless the density has a maximum there.", "The values leave out spin–orbit coupling."], "values": {"mean_charges_e": {"Sr": 1.43, "Ag": -0.52, "Au": -1.11, "In": 0.2}, "mean_basin_volumes_Å3": {"Sr": 20.6, "Ag": 26.5, "Au": 30.6, "In": 25.5}}, "structure": {"cell": {"a": 4.78, "c": 15.636}, "sites": [["Sr", "3a", 0, 0, 0], ["Ag", "3a", 0, 0, 0.2046], ["Au", "3a", 0, 0, 0.794], ["In", "3a", 0, 0, 0.4936]], "relaxed_in": "r²SCAN", "starting_structure": "a calculated one from the Alexandria database"}, "ground_state": {"method": "r²SCAN", "program": "our DFT code", "energy_above_hull_meV_per_atom": 79, "magnetic_order": "none"}, "run_times": {"this_property": ["Our DFT code, r²SCAN single point with Bader charges (4 atoms, 1,960 k-points): 27 s on 4 vCPUs (AMD EPYC)."]}}